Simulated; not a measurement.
{"formula": "Tm2Cr2C3", "space_group": "C2/m", "property": "electric field gradients and quadrupole couplings", "method": {"name": "r²SCAN", "program": "our DFT code", "known_error": "In our tests on 74 crystals, none a known magnet or with a U, 83 quadrupole couplings lay typically 10% from the measured ones, but small ones can be far off, and in four salts with nearly degenerate d orbitals Fe's Mössbauer splittings were mostly 1.6 to 3 times too large."}, "notes": ["The gradients are for atoms at rest. Vzz is the tensor's principal value of largest size. A coupling is the size of eQVzz/h, for the isotope's tabulated quadrupole moment Q (Stone, IAEA, INDC(NDS)-0833, 2021). A site's number counts its element's sites in the structure's order.", "The gradients are those of the magnetic state, whose order, uneven filling of the orbitals or slight distortion can give a site a gradient or an asymmetry that the structure's symmetry forbids. Where it makes a site's atoms differ, the largest is given. An NQR line leaves out the hyperfine field of that order, which would split it.", "In our tests on five metals of lanthanides with 4f in the core, each relaxed in both codes, our DFT code's and VASP's gradients at atoms other than the lanthanide and Pt differed by up to a quarter, and small ones and their asymmetries by more.", "Any hyperfine field from the 4f moments of Tm is left out.", "The remaining notes are on the crystal's structure and ground state.", "Tm is calculated as trivalent, with its 4f electrons held in the core, so their moment and levels are left out. Its PAW file is pslibrary's, regenerated with an added f projector that was set by agreement with VASP.", "r²SCAN can give a metal moments that are too large, or that the real one lacks, and can choose the wrong order."], "caution": "Some of these results are doubtful; see the notes after them.", "values": {"sites": {"Tm": {"Vzz_1e21_V_per_m2": null}, "Cr": {"Vzz_1e21_V_per_m2": 1.64, "asymmetry": 0.61, "Vzz_axis": "at 57° to its shortest bond (to C)", "isotope": "53Cr", "quadrupole_coupling_size_MHz": 5.95, "highest_NQR_line_MHz": 3.16}, "C1": {"Vzz_1e21_V_per_m2": -1.58, "asymmetry": 0.97}, "C2": {"Vzz_1e21_V_per_m2": 1.27, "asymmetry": 0.53}}}, "structure": {"cell": {"a": 10.384, "b": 3.335, "c": 5.453, "beta": 106.21}, "sites": [["Tm", "4i", 0.3923, 0, 0.6839], ["Cr", "4i", 0.1551, 0, 0.8857], ["C", "2a", 0, 0, 0], ["C", "4i", 0.2834, 0, 0.2338]], "relaxed_in": "r²SCAN", "starting_structure": "a calculated one from the Materials Project"}, "ground_state": {"method": "r²SCAN", "program": "our DFT code", "energy_above_hull_meV_per_atom": 0, "magnetic_order_without_4f_moments": "antiferromagnetic"}, "notes_on_the_results": {"notes": ["In 10²¹ V/m², Vzz comes out as −17.7 (asymmetry 0.63) at Tm. That isn't given as a value, since the 4f electrons are frozen as a round shell, which leaves out their own gradient.", "By Löwdin's projections, Cr's d orbitals hold 5.02 electrons, and dxy + dx²−y² − (dxz + dyz)/2 − dz² is +0.01, with z along the axis of Vzz. These counts move charge from anions to cations, so they compare only between sites with like neighbours, and to about 0.03 electron. A positive imbalance makes Vzz more positive, but uneven p orbitals, which aren't counted, often outweigh it.", "At C1 and C2, a coarser mesh of k-points may change the gradient by up to a quarter, or by 0.04 × 10²¹ V/m² where it is small.", "Where the asymmetry is near 1, Vzz's sign and axis say little."]}, "run_times": {"this_property": ["Our DFT code, r²SCAN single point with electric field gradients, 2 runs (14 atoms, spin-polarised): 56 s (486 k-points) and 78 s (1,080 k-points) on 16 vCPUs (AMD EPYC).", "Our DFT code, r²SCAN single point (14 atoms, 486 k-points, spin-polarised): 81 s on 16 vCPUs (AMD EPYC).", "Together these used 57 vCPU-minutes."]}}